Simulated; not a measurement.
{"formula": "FeAsS", "space_group": "P2_1/c", "property": "Bader charges", "method": {"name": "r²SCAN, with Bader's analysis of the density", "program": "our DFT code", "known_error": "In our tests on over 100 crystals, our DFT code's and VASP's mean charges of an element differed by 0.01 e in the median, and by about 0.3 e at most, in perchlorates, where our DFT code's match a calculation with all the electrons."}, "notes": ["A Bader charge is not an oxidation state: in a salt it's usually smaller, and in an alloy it also counts how the atoms share the space.", "Our own script averages the atoms' charges, and gives any maximum of the density on a bond between two like atoms of a non-metal or metalloid to those atoms."], "values": {"mean_charges_e": {"Fe": 0.53, "As": 0.08, "S": -0.61}, "mean_basin_volumes_Å3": {"Fe": 9.7, "As": 16.7, "S": 16.2}}, "structure": {"cell": {"a": 5.697, "b": 5.643, "c": 5.715, "beta": 111.72}, "sites": [["Fe", "4e", 0.2126, 0.0087, 0.2038], ["As", "4e", 0.3527, 0.6304, 0.1288], ["S", "4e", 0.1524, 0.1304, 0.8225]], "relaxed_in": "r²SCAN", "starting_structure": "a measured one from the Crystallography Open Database"}, "ground_state": {"method": "r²SCAN", "program": "our DFT code", "energy_above_hull_meV_per_atom": 5, "magnetic_order": "none"}, "notes_on_the_results": {"notes": ["The remaining notes are on the crystal's structure and ground state.", "At its size, the gap in r²SCAN is typically 20 to 40% too narrow, by our tests, and can be under half the real one."]}, "run_times": {"this_property": ["Our DFT code, r²SCAN single point with Bader charges (12 atoms, 252 k-points): 30 s on 4 vCPUs (AMD EPYC)."]}}